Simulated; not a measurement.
{"material": "amorphous Co₇₇B₁₂P₁₁", "nominal_atomic_percent": {"B": 12.0, "Co": 77.0, "P": 11.0}, "how_its_cells_were_made": "The learned potential PET-OMat-S 1.0 cooled 4 melts of about 100 atoms (starting temperature 2400 to 2500 K) at 66 to 69 K/ps, with its pressure corrected to DFT's, to 45% of their starting temperature, and then to 300 K in a few ps. VASP, in r²SCAN at one k-point, with collinear spin from a ferromagnetic start, then relaxed each glass's atoms and volume at 0 K. So fast a quench leaves more disorder than a real glass has, and the composition may really crystallise or unmix.", "cell": "Number 3 of 4. One cell's values scatter about the glass's.", "atoms_in_the_cell": {"B": 12, "Co": 77, "P": 11}, "structure": {"method": "A learned potential's quench, relaxed in r²SCAN by VASP.", "cubic_cell_side_angstrom": 10.063, "positions_angstrom": {"B": [[0.95, 7.08, 2.97], [3.38, 0.35, 2.24], [0.24, 0.15, 3.01], [2.66, 7.98, 0.58], [8.82, 2.75, 3.97], [5.81, 7.07, 7.19], [0.4, 1.86, 3.75], [5.18, 3.12, 9.84], [6.89, 6.64, 9.97], [4.79, 9.92, 6.03], [9.58, 5.72, 3.02], [6.57, 9.62, 0.54]], "Co": [[3.88, 7.28, 7.78], [5.66, 5.64, 8.57], [8.77, 1.68, 7.9], [9.95, 9.59, 8.79], [3.47, 2.22, 8.76], [0.31, 3.68, 2.86], [1.4, 5.37, 3.98], [8.0, 4.22, 2.6], [2.17, 8.64, 8.77], [7.93, 1.14, 0.26], [8.58, 6.14, 1.08], [1.86, 9.01, 2.3], [4.31, 9.84, 8.0], [3.69, 4.73, 4.3], [7.5, 9.78, 8.52], [1.88, 0.64, 4.48], [5.35, 3.03, 5.33], [5.06, 5.46, 6.17], [0.29, 4.98, 8.93], [7.21, 6.68, 5.73], [0.41, 0.33, 6.49], [3.15, 3.78, 6.47], [6.45, 8.89, 6.69], [8.91, 4.62, 4.85], [2.07, 0.63, 0.07], [9.1, 1.81, 2.18], [3.98, 9.71, 4.14], [9.08, 3.59, 0.52], [7.77, 6.55, 3.34], [2.52, 6.48, 1.88], [9.74, 6.8, 4.84], [2.75, 9.16, 6.2], [0.61, 7.63, 0.56], [6.42, 7.74, 1.59], [7.69, 2.46, 5.65], [8.29, 8.45, 0.25], [4.17, 8.12, 2.38], [9.38, 8.1, 2.55], [5.78, 8.34, 9.15], [4.1, 1.96, 3.6], [2.73, 3.9, 2.25], [9.08, 8.4, 6.7], [10.01, 9.95, 1.06], [5.11, 3.45, 7.7], [7.14, 4.47, 6.82], [5.41, 6.37, 3.79], [4.01, 9.47, 0.41], [6.28, 0.42, 4.74], [8.03, 8.62, 4.59], [0.71, 5.25, 1.3], [6.22, 4.93, 0.76], [0.1, 2.56, 5.63], [8.0, 5.12, 9.03], [7.63, 7.32, 8.18], [1.56, 3.14, 0.28], [2.1, 3.01, 4.42], [1.05, 4.75, 6.33], [8.95, 0.73, 4.39], [5.58, 1.07, 9.62], [7.78, 9.83, 2.44], [2.26, 6.31, 9.33], [9.17, 6.0, 7.01], [6.9, 2.05, 3.27], [4.42, 6.85, 0.21], [1.68, 1.58, 2.22], [5.47, 3.86, 2.89], [2.57, 7.56, 4.25], [4.69, 7.81, 5.54], [7.04, 3.03, 8.94], [5.49, 0.27, 2.17], [3.57, 1.46, 6.11], [0.56, 8.84, 4.65], [1.04, 2.58, 7.89], [6.04, 1.33, 7.14], [1.32, 7.36, 6.64], [3.9, 2.03, 1.11], [3.76, 4.46, 0.07]], "P": [[2.35, 4.24, 8.47], [0.14, 7.3, 8.52], [9.2, 3.77, 7.32], [10.04, 1.69, 9.79], [2.18, 0.62, 7.8], [8.06, 0.34, 6.31], [6.87, 2.85, 1.21], [6.0, 8.51, 3.7], [4.46, 5.57, 2.04], [6.68, 4.73, 4.56], [2.97, 6.11, 5.93]]}}, "density": {"method": "The volume that VASP's r²SCAN gave after the learned potential's quench.", "known_error": "Against 31 measured amorphous metals it was 3% high on average, and its root-mean-square error in a change was 9%.", "g_per_cm3": 8.16}}